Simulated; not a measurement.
{"material": "amorphous Sb₄₂Ge₂₅Te₃₃", "family": "selector and phase-change alloys", "design": {"base": "Sb", "second": "Te", "second_percent": 33, "third": "Ge", "third_percent": 25, "fourth": null, "fourth_percent": 0}, "nominal_atomic_percent": {"Ge": 25.0, "Sb": 42.0, "Te": 33.0}, "method": "One cell of this glass, which learned potentials quenched from the melt and DFT then relaxed. One cell's values scatter about the glass's. The melts were cooled under a load, which was chosen to bring six trial glasses near their measured densities. So fast a quench leaves more disorder than a real glass has, and the composition may really crystallise or unmix. The cells were relaxed in r²SCAN+rVV10 at one k-point, without spin, first by VASP and then more tightly by our DFT code, which moved this cell's atoms by up to 0.30 Å. The density, the neighbours, the spectrum and HSE06's levels are our DFT code's, of the cells as it left them. The moduli, the formation energy and any dielectric constant are VASP's, of the cells as VASP had left them. A cell counts as relaxed if no force is over 0.15 eV/Å. A learned potential proposes how the ions follow a strain or a field, and directions in which it slides are pinned. That can leave one cell's modulus a fifth too high. The moduli are Voigt's averages, an upper bound. Neighbours are counted within 0.4 Å of the sum of their covalent radii but not across four-membered rings, and their means are over the atoms. The mean bond length averages each kind of bond's median. The formation energy is from the elements' crystals and molecules, whose runs had their own cutoff and k-meshes, with no correction. The electrons' responses are plain r²SCAN's. The spectrum is our DFT code's, of independent electrons on a 2×2×2 mesh, with the empty bands raised by HSE06's shift. Tauc's line is fitted where α is 100,000 to 400,000 per cm. The index is at 1550 nm, from that spectrum alone. The index leaves out the defects' absorption, below the Tauc gap or under 0.25 eV in r²SCAN. A nearly gapless cell's index can be a fifth from the others'. The gap between a cell's HSE06 levels is left out where its gap at Γ in r²SCAN+rVV10 is under 0.25 eV, as such a cell may have a lower state with spin.", "check_against_measurements": {"summary": "Against measurements on chalcogenide films and glasses, this method's mean error, and its root-mean-square error in a change, were: density 3% low and 4% (32 cases, and 1 with no value); Young's modulus 14% low and 20% (32 cases); index 7% high and 11% (18 cases); dielectric constant κ 4% high and 24% (8 cases, and 2 with no value); Tauc gap 22% low and 29% (27 cases). Over amorphous materials of all sorts, they were 1% high and 2% for 50 bond lengths, and 1% high and 13% for 53 coordination numbers. Between like materials the Tauc gap did no better than predicting no change. There were too few cases to judge dielectric constant κ. No formation energy or thermal conductivity was compared. The check didn't have our DFT code's relaxation, spectra and levels, so the errors with those are untested.", "properties": {"density": {"bar": "met", "least_change_taken_as_resolved": "10%"}, "Young's modulus": {"bar": "missed, with an error in a change of 20%, against a bar of 13% and 44% for predicting no change", "least_change_taken_as_resolved": "22%"}, "refractive index": {"bar": "missed, with an error in a change of 11%, against a bar of 3.5% and 22% for predicting no change", "least_change_taken_as_resolved": "13%"}, "mean bond length": {"bar": "missed, with an error in a change of 2.7% among films, against a bar of 2% and 22% for predicting no change", "least_change_taken_as_resolved": "4%"}, "mean coordination number": {"bar": "missed, with an error in a change of 13% (15% among films), against a bar of 10% and 69% for predicting no change", "least_change_taken_as_resolved": "17%"}}, "failed": {"Tauc gap, between like materials": "an error in a change of 29%, against a bar of 9% and 24% for predicting no change"}}, "atoms_in_the_cell": {"Ge": 25, "Sb": 42, "Te": 33}, "density_g_per_cm3": 5.83, "youngs_modulus_gpa": null, "mean_coordination": 3.02, "mean_bond_length_angstrom": 2.775, "formation_energy_ev_per_atom": 0.087, "refractive_index": 5.245, "tauc_gap_ev": 0.395, "bulk_modulus_gpa": null, "shear_modulus_gpa": null, "hse06_gap_between_levels_at_gamma_ev": null, "failures": ["It gave no response to a field. As VASP had left it, its gap in r²SCAN is under 0.25 eV, which is too narrow for a finite field."], "structure_from_the_learned_potential": {"cubic_cell_side_angstrom": 14.56, "positions_angstrom": {"Ge": [[5.44, 8.447, 13.221], [13.109, 9.866, 1.266], [11.781, 10.376, 11.348], [11.458, 4.381, 7.697], [6.563, 11.13, 4.578], [10.748, 4.477, 1.916], [2.971, 13.69, 13.426], [5.382, 2.736, 13.132], [4.826, 11.679, 8.414], [14.151, 6.64, 2.821], [13.927, 8.438, 14.013], [6.309, 6.474, 14.447], [3.145, 1.185, 7.256], [14.402, 6.197, 0.411], [5.25, 9.436, 7.541], [11.343, 8.19, 8.521], [1.662, 0.263, 2.816], [0.12, 5.767, 8.246], [3.399, 2.164, 11.756], [6.14, 3.153, 6.112], [13.07, 5.648, 6.379], [4.61, 14.269, 0.65], [7.628, 8.72, 7.633], [1.976, 12.414, 5.683], [13.264, 1.975, 0.721]], "Sb": [[3.007, 7.466, 12.595], [9.1, 3.25, 7.034], [9.417, 9.922, 9.268], [7.736, 6.061, 8.056], [2.113, 2.683, 1.582], [1.904, 4.972, 13.811], [11.7, 12.083, 0.56], [13.564, 14.551, 11.728], [14.078, 4.351, 4.255], [11.855, 7.956, 5.913], [4.604, 5.859, 1.851], [13.522, 11.9, 12.815], [12.17, 13.023, 9.554], [3.615, 8.309, 9.381], [2.241, 4.626, 5.523], [14.332, 9.478, 6.026], [1.065, 3.266, 7.872], [9.268, 0.288, 1.609], [13.702, 6.443, 10.661], [2.756, 11.089, 9.918], [10.945, 5.902, 9.85], [7.201, 3.531, 3.079], [8.331, 13.278, 6.854], [7.113, 4.692, 12.548], [9.016, 9.926, 1.806], [1.359, 8.339, 3.831], [7.005, 6.926, 3.706], [2.587, 11.224, 14.468], [5.06, 11.119, 12.931], [1.082, 9.78, 12.444], [12.354, 2.494, 9.339], [0.552, 10.924, 2.654], [0.107, 3.944, 11.781], [0.747, 12.16, 8.158], [7.459, 0.745, 3.796], [7.882, 0.012, 9.403], [2.555, 4.154, 10.195], [9.804, 0.781, 5.527], [4.924, 2.312, 1.148], [5.736, 5.766, 10.155], [4.18, 14.271, 11.056], [6.796, 12.906, 0.102]], "Te": [[1.475, 1.345, 13.522], [10.539, 11.564, 7.257], [6.828, 0.607, 12.568], [14.309, 13.834, 1.322], [11.492, 1.921, 2.783], [9.243, 5.122, 4.504], [13.458, 9.427, 9.458], [6.876, 8.24, 11.03], [11.55, 1.053, 13.434], [8.639, 3.328, 0.605], [1.628, 14.549, 9.474], [5.369, 2.481, 8.624], [4.509, 13.425, 6.492], [1.896, 7.436, 7.32], [2.977, 8.038, 0.969], [8.5, 9.166, 5.171], [9.837, 13.457, 11.098], [9.497, 2.517, 9.848], [11.861, 7.954, 2.569], [4.497, 9.393, 5.078], [8.588, 7.048, 1.022], [13.204, 11.64, 4.603], [12.411, 4.694, 14.159], [9.869, 12.552, 3.232], [6.83, 11.926, 10.013], [11.675, 8.076, 12.797], [9.437, 10.9, 13.763], [3.722, 13.192, 2.824], [6.252, 10.427, 1.943], [5.562, 5.807, 6.23], [3.859, 2.429, 4.675], [0.83, 0.292, 5.306], [12.458, 0.403, 7.518]]}}, "structure_relaxed_by_dft": {"cubic_cell_side_angstrom": 14.695, "positions_angstrom": {"Ge": [[5.623, 8.543, 13.481], [13.312, 9.851, 1.308], [11.638, 10.25, 11.462], [11.565, 4.394, 7.843], [6.45, 11.218, 4.758], [10.983, 4.421, 1.754], [2.996, 13.932, 13.427], [5.465, 2.765, 13.193], [4.822, 11.885, 8.476], [14.238, 6.652, 2.855], [14.069, 8.485, 14.123], [6.366, 6.463, 14.677], [3.126, 1.253, 7.249], [14.638, 6.264, 0.425], [5.158, 9.598, 7.621], [11.264, 8.196, 8.563], [1.747, 0.32, 2.832], [0.104, 5.863, 8.256], [3.479, 2.217, 11.761], [6.198, 3.119, 6.129], [13.128, 5.672, 6.418], [4.609, 14.392, 0.574], [7.501, 8.735, 7.671], [1.976, 12.569, 5.612], [13.531, 1.767, 0.731]], "Sb": [[3.062, 7.802, 12.998], [9.168, 3.346, 7.121], [9.312, 10.004, 9.23], [7.673, 6.096, 8.225], [2.251, 2.707, 1.5], [2.144, 5.203, 13.972], [11.957, 12.105, 0.642], [13.773, 14.546, 11.848], [14.08, 4.35, 4.271], [11.708, 7.884, 5.926], [4.575, 5.949, 1.929], [13.39, 11.872, 12.826], [12.3, 13.107, 9.727], [3.541, 8.571, 9.568], [2.068, 4.679, 5.508], [14.152, 9.425, 6.121], [1.06, 3.364, 7.962], [9.449, 0.228, 1.642], [13.776, 6.574, 10.662], [2.659, 11.318, 9.967], [11.031, 5.932, 10.002], [7.48, 3.548, 3.01], [8.407, 13.49, 6.904], [7.208, 4.766, 12.666], [9.113, 10.25, 2.032], [1.212, 8.292, 4.119], [7.14, 6.706, 3.639], [2.534, 11.49, 14.445], [5.063, 11.183, 13.004], [0.934, 10.012, 12.488], [12.419, 2.478, 9.509], [0.667, 10.785, 2.712], [0.429, 4.218, 11.861], [0.781, 12.373, 8.103], [7.638, 0.787, 3.808], [8.003, 0.031, 9.507], [2.773, 4.23, 10.135], [9.905, 0.889, 5.643], [5.043, 2.257, 1.09], [5.82, 6.158, 10.48], [4.202, 14.415, 11.045], [6.768, 12.973, 0.008]], "Te": [[1.496, 1.48, 13.561], [10.525, 11.665, 7.282], [6.861, 0.551, 12.635], [14.6, 13.923, 1.309], [11.658, 1.824, 2.713], [9.581, 4.885, 4.5], [13.412, 9.436, 9.594], [7.355, 8.326, 11.446], [11.809, 0.979, 13.517], [8.855, 3.234, 0.499], [1.606, 0.068, 9.433], [5.413, 2.409, 8.622], [4.475, 13.618, 6.5], [2.046, 7.477, 7.471], [3.248, 8.329, 1.172], [8.281, 9.116, 5.156], [9.963, 13.596, 11.22], [9.582, 2.588, 10.019], [11.962, 7.979, 2.581], [4.259, 9.589, 5.193], [8.629, 7.153, 1.074], [13.499, 11.721, 4.614], [12.733, 4.658, 14.209], [10.066, 12.682, 3.406], [6.892, 12.068, 10.007], [11.726, 7.999, 12.979], [9.557, 11.067, 14.091], [3.753, 13.32, 2.782], [6.319, 10.647, 2.08], [5.627, 5.733, 6.329], [3.858, 2.624, 4.701], [0.831, 0.358, 5.307], [12.546, 0.372, 7.69]]}}, "structure_as_vasp_had_left_it": {"cubic_cell_side_angstrom": 14.7, "positions_angstrom": {"Ge": [[5.628, 8.471, 13.455], [13.316, 9.855, 1.299], [11.76, 10.357, 11.434], [11.564, 4.445, 7.831], [6.495, 11.267, 4.733], [10.843, 4.569, 1.683], [2.922, 13.847, 13.468], [5.45, 2.715, 13.191], [4.829, 11.896, 8.47], [14.252, 6.648, 2.844], [14.06, 8.479, 14.115], [6.433, 6.408, 14.651], [3.112, 1.262, 7.265], [14.593, 6.245, 0.405], [5.225, 9.616, 7.599], [11.329, 8.239, 8.603], [1.745, 0.337, 2.887], [0.123, 5.862, 8.292], [3.436, 2.155, 11.796], [6.189, 3.155, 6.148], [13.161, 5.703, 6.433], [4.549, 14.301, 0.594], [7.584, 8.785, 7.697], [1.857, 12.585, 5.644], [13.501, 1.839, 0.793]], "Sb": [[3.085, 7.688, 12.915], [9.148, 3.401, 7.113], [9.371, 10.029, 9.319], [7.673, 6.109, 8.189], [2.25, 2.706, 1.528], [2.066, 5.133, 13.948], [11.989, 12.134, 0.628], [13.772, 14.605, 11.853], [14.084, 4.354, 4.281], [11.767, 7.94, 5.954], [4.688, 5.783, 1.894], [13.517, 11.914, 12.857], [12.269, 13.126, 9.73], [3.635, 8.563, 9.569], [2.063, 4.675, 5.536], [14.267, 9.398, 6.137], [1.033, 3.343, 7.987], [9.449, 0.218, 1.685], [13.804, 6.557, 10.711], [2.686, 11.297, 9.986], [11.052, 5.961, 10.024], [7.321, 3.51, 2.877], [8.42, 13.485, 6.884], [7.237, 4.686, 12.639], [9.162, 10.235, 1.936], [1.281, 8.267, 4.075], [7.163, 6.932, 3.68], [2.575, 11.377, 14.498], [5.058, 11.122, 12.998], [0.996, 9.942, 12.501], [12.41, 2.501, 9.47], [0.692, 10.775, 2.678], [0.341, 4.114, 11.864], [0.74, 12.372, 8.183], [7.599, 0.796, 3.826], [7.928, 0.022, 9.481], [2.734, 4.187, 10.183], [9.895, 0.919, 5.631], [5.016, 2.165, 1.073], [5.812, 6.089, 10.442], [4.163, 14.347, 11.092], [6.735, 12.916, 0.029]], "Te": [[1.441, 1.431, 13.6], [10.57, 11.696, 7.346], [6.836, 0.492, 12.654], [14.54, 13.984, 1.412], [11.573, 1.955, 2.74], [9.343, 5.032, 4.388], [13.514, 9.442, 9.599], [7.365, 8.262, 11.411], [11.801, 0.972, 13.58], [8.813, 3.216, 0.421], [1.586, 0.069, 9.466], [5.367, 2.548, 8.658], [4.504, 13.654, 6.524], [2.103, 7.441, 7.502], [3.269, 8.141, 1.121], [8.439, 9.262, 5.211], [9.943, 13.73, 11.214], [9.527, 2.609, 9.92], [11.976, 7.988, 2.608], [4.355, 9.552, 5.154], [8.687, 7.185, 1.015], [13.615, 11.742, 4.665], [12.637, 4.706, 14.179], [10.108, 12.674, 3.4], [6.886, 12.063, 10.033], [11.704, 8.093, 12.955], [9.567, 11.17, 14.028], [3.728, 13.303, 2.856], [6.35, 10.582, 2.076], [5.645, 5.798, 6.256], [3.852, 2.614, 4.726], [0.812, 0.397, 5.366], [12.555, 0.374, 7.669]]}}, "notes_on_the_results": {"why_null": "Values of hse06_gap_between_levels_at_gamma_ev that aren't known to be sound are left out. Values of youngs_modulus_gpa, bulk_modulus_gpa and shear_modulus_gpa that aren't known to be sound are left out."}, "run_times": ["melt and quench on a learned NEP in LAMMPS, and an anneal on PET-MAD-S 1.6, 6 runs (100 atoms): 655 to 1,111 s each on 4 vCPUs (AMD EPYC, Intel Xeon).", "r²SCAN+rVV10 relaxation in our DFT code, 6 runs (100 atoms): 73 to 144 s each on 8 vCPUs (AMD EPYC).", "r²SCAN optical spectrum and HSE06 levels in our DFT code, 6 runs (100 atoms): 127 to 193 s each on 16 vCPUs (AMD EPYC, Intel Xeon)."]}